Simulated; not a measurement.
{"formula": "Ti3AuC", "space_group": "Cmcm", "property": "orbital make-up of the electronic states", "method": {"name": "r²SCAN, with Löwdin's projections of the states", "program": "our DFT code", "known_error": "In our tests on 61 crystals, our DFT code and VASP agreed within 0.05 eV on a centre and 1 point on a share nine times in ten, but another choice of orbitals often changes a share by 10 to 60% of itself, and typically moves a centre by 0.1 eV, or by 0.3 for an early metal's d and 0.7 for a metal's p."}, "notes": ["Our DFT code projects the states on free atoms' orbitals, made orthogonal by Löwdin's method, and our own script averages over energy, so counts and shares are approximate.", "A shell's centre is the mean energy of the middle 80% of its filled states, over all its element's atoms, and its marks are the means around their 10% and 90% points. Its count includes its share of the bonds, so a formally empty shell has one too.", "Energies are from the Fermi level, and states are counted down to −12 eV, or −17 for Ti 3d and C 2p. A shell may have gaps between its marks, so its centre is a mean and needn't be a level. Weight in a distant band can pull a mark far out, and the centre too.", "Densities of states are of both spins, and are converged to about 5%, except beside narrow peaks and in dips. Those at the Fermi level are averaged over about 0.1 eV, so beside a steep edge they take in its tail.", "The rest of the states lies in shells that aren't named, such as most elements' outer s, or in no orbital, as between the atoms. Most metals' empty p shells aren't projected on, so their neighbours' counts and shares take in part of that weight.", "These states are calculated without spin–orbit coupling, which would split Au 5d."], "values": {"filled_shells": {"Ti 3d": {"electrons_per_atom": 2.8, "centre_eV": -1.99, "lower_mark_eV": -5.8, "upper_mark_eV": -0.3}, "Au 5d": {"electrons_per_atom": 9.5, "centre_eV": -5.45, "lower_mark_eV": -6.0, "upper_mark_eV": -4.3}, "C 2p": {"electrons_per_atom": 3.4, "centre_eV": -3.47, "lower_mark_eV": -5.0, "upper_mark_eV": -2.2}}, "states_at_the_fermi_level_per_eV_per_atom": 0.64, "mean_states_per_eV_per_atom_in_ranges_from_the_fermi_level": {"−1.5 to 0 eV": 0.83, "−0.3 to 0 eV": 0.6, "0 to 0.3 eV": 0.72, "0 to 1.5 eV": 0.8}, "shares_at_the_fermi_level_percent": {"Ti 3d": 82, "Au 5d": 4, "C 2p": 2, "the rest": 12}, "states_at_the_fermi_level_per_eV_per_atom_of_its_element": {"Ti 3d": 0.88, "Au 5d": 0.13, "C 2p": 0.056}}, "structure": {"cell": {"a": 3.114, "b": 11.107, "c": 8.423}, "sites": [["Ti", "4c", 0, 0.0415, 0.25], ["Ti", "8f", 0, 0.3773, 0.0482], ["Au", "4c", 0, 0.7467, 0.25], ["C", "4a", 0, 0, 0]], "relaxed_in": "r²SCAN", "starting_structure": "a guess, made by putting other elements into another crystal's structure, and relaxing or resizing it with learned potentials"}, "ground_state": {"method": "r²SCAN", "program": "our DFT code", "energy_above_hull_meV_per_atom": 29, "magnetic_order": "none"}, "notes_on_the_results": {"notes": ["Within 1.5 eV of the Fermi level the density of states, per eV and atom and averaged over about 0.1 eV, is highest (1.16) at −0.95 eV. It stays above half of that from −1.43 to −0.18 eV. Within 1.5 eV of the Fermi level it is lowest (0.48) at the lower end of that range.", "The remaining notes are on the crystal's structure and ground state.", "The crystal lies 29 meV per atom above another structure of this formula, one from Alexandria in space group Pm-3m."]}, "run_times": {"this_property": ["Our DFT code, r²SCAN single point with density of states (10 atoms, 720 k-points, 3,872-point k-mesh for the density of states): 35 s on 16 vCPUs (AMD EPYC)."]}}